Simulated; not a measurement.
{"formula": "LaCo2Al9", "space_group": "I4_1/amd", "property": "relaxed structure and formation energy", "method": {"name": "r²SCAN", "program": "dft", "known_error": "On alloys and other crystals with few anions or none in our tests, it missed measured formation enthalpies by 0.05 eV per atom and volumes by 1.5% on average. Its competing phases and elements may have used any of our builds. Put on one zero, their energies agreed within 0.13 meV per atom in nine of ten, but about one magnetic run in fifty ended in another state."}, "notes": ["A learned potential took the relaxation's first steps, and DFT finished it. No distortion of lower symmetry was looked for, except any that an order of spins or orbitals brings, so the crystal may be unstable against one.", "The hull is built from a list of measured and predicted phases of these elements, in the same method. Most of those were relaxed by a learned potential and then loosely by DFT, which in a few left the potential's cell as it was.", "In our tests the cohesive energies of 22 transition metals missed by 0.4 eV per atom on average, and a compound carries its elements' errors in proportion.", "The states at the Fermi level are averaged over about 0.1 eV.", "A label such as Al1 counts that element's sites, in the structure's order.", "The formation energy is relative to double hcp La, ferromagnetic fcc Co (lower in r²SCAN than its usual form) and fcc Al.", "r²SCAN puts the magnetic metals Cr, Fe and Co too low in energy beside many of their compounds, so one that has been made can seem unstable, most of all where that element is among its competing phases. In our tests, the formation energies of CoSb, Co₂P, Zr₂Co, HfCo₂, FeGe, FeSi and Cr₃Si lay about 0.1 to 0.2 eV per atom above measured ones, but those of Pt's alloys with Cr or Fe (CrPt₃, FePt, FePt₃ and Fe₃Pt) lay about as far below."], "values": {"formation_energy_eV_per_atom": -0.387, "energy_above_hull_meV_per_atom": 31, "cohesive_energy_eV_per_atom": 4.2, "band_gap_eV": 0.0, "states_at_fermi_level_per_eV_per_atom": 0.46, "unenhanced_sommerfeld_coefficient_mJ_per_K2_per_mol_of_atoms": 1.08, "density_g_per_cm3": 4.35, "volume_Å3_per_atom": 15.89, "magnetic_order": "none", "dimensions_of_bonding": 3, "is_polar": false, "nearest_neighbours_Å": {"Co–Al": 2.51, "Al–Al": 2.59, "La–Al": 3.3}, "neighbours": {"La": "18 Al (8 at 3.30 and 10 at 3.45 Å) and 4 Co at 3.69 Å", "Co": "10 Al (4 at 2.51, 4 at 2.53 and 2 at 2.77 Å) and 2 La at 3.69 Å", "Al1": "8 Al at 2.76 Å, 4 Co at 2.77 Å and 2 La at 3.45 Å", "Al2": "2 Co at 2.51 and 2.53 Å, 8 Al at 2.59 to 2.89 Å and 2 La at 3.30 and 3.45 Å"}, "lowest_mixture_of_other_formulas": [{"formula": "CoAl3", "space_group": "P6_3/mmc", "share_of_atoms": 0.667, "formation_energy_eV_per_atom": -0.366, "structure_is_by_analogy": true}, {"formula": "LaAl3", "space_group": "P6_3/mmc", "share_of_atoms": 0.333, "formation_energy_eV_per_atom": -0.481, "structure_is_from": "the Materials Project"}], "energy_above_that_mixture_meV_per_atom": 18}, "structure": {"origin_choice": 2, "cell": {"a": 10.519, "c": 6.892}, "sites": [["La", "4a", 0, 0.75, 0.125], ["Co", "8d", 0, 0, 0.5], ["Al", "4b", 0, 0.25, 0.375], ["Al", "32i", 0.1231, 0.0511, 0.1943]], "relaxed_in": "r²SCAN", "before_relaxation": {"source": "a calculated one from the Alexandria database", "space_group": "I4_1/amd", "origin_choice": 2, "cell": {"a": 10.573, "c": 6.951}, "sites": [["La", "4a", 0, 0.75, 0.125], ["Co", "8d", 0, 0, 0.5], ["Al", "4b", 0, 0.25, 0.375], ["Al", "32i", 0.1226, 0.0512, 0.1931]]}}, "notes_on_the_results": {"notes": ["The crystal lies 31 meV per atom above another structure of this formula, one from Alexandria in space group P6/mmm. That structure has a formation energy of −0.418 eV per atom and 17.1 Å³ per atom, and is listed with 12 atoms in its primitive cell. On its own mesh of k-points, that structure's gap is zero in r²SCAN.", "No lower state came from starting with parallel or opposed spins."]}, "run_times": {"relaxation_and_ground_state": ["The learned potential PET-OMat, first guess at the structure, which DFT may not use (24 atoms): 6 s on 4 vCPUs (Intel Xeon).", "r²SCAN single point, 2 runs (24 atoms): 18 s (96 k-points, light settings) and 55 s (32 k-points, spin-polarised) on 4 vCPUs (Intel Xeon).", "r²SCAN single point, 10 runs: from 6 s (24 atoms, 6×6×6 k-mesh, light settings) to 51 s (48 atoms, 108 k-points, spin-polarised, light settings) on 16 vCPUs, summing to 3.5 min.", "r²SCAN relaxation (24 atoms, 96 k-points, 5 steps): 7 s on 16 vCPUs (Intel Xeon).", "r²SCAN single point with band energies (24 atoms, 160 k-points, bands at 81 k-points): 18 s on 16 vCPUs (Intel Xeon).", "Together these used 68 vCPU-minutes."]}}